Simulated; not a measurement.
{"formula": "MgSiAs2", "space_group": "I-42d", "property": "large polarons", "method": {"name": "r²SCAN, by Fröhlich's model and Feynman's solution of it, from the band masses, the Born charges and the vibrations at Γ", "program": "dft", "known_error": "In our tests on six simple semiconductors and halides, the electrons' coupling lay within 20% of the value that follows from measurements in five (listed by Devreese, arXiv:cond-mat/0004497) and was half of it in CuCl (whose measured phonon we took from memory), and holes, edges of d or f bands and compounds of Pb, Bi or Po weren't tested."}, "notes": ["Spin–orbit coupling is left out. Where an edge is made of the levels of As, other than s levels, it can change that carrier's mass severalfold, and the other values change with the mass.", "Masses are in electron masses, at the polar phonons' energy from each band edge, and α is the Fröhlich coupling. The model leaves out short-range forces, which can trap a carrier whatever its α.", "The remaining notes are on the crystal's structure and ground state.", "The gap in r²SCAN is typically 20 to 30% too narrow, by our tests."], "structure": {"cell": {"a": 5.917, "c": 10.686}, "sites": [["Mg", "4a", 0, 0, 0], ["Si", "4b", 0, 0, 0.5], ["As", "8d", 0.2865, 0.25, 0.125]], "relaxed_in": "r²SCAN", "starting_structure": "a calculated one from the Materials Project"}, "values": {"electron_frohlich_coupling": 0.236, "electron_polaron_binding_meV": 10, "electron_polaron_mass_m_e": 0.37, "hole_frohlich_coupling": 0.232, "hole_polaron_binding_meV": 10, "hole_polaron_mass_m_e": 0.37, "mean_longitudinal_polar_phonon_meV": 44}, "ground_state": {"method": "r²SCAN", "program": "dft", "energy_above_hull_meV_per_atom": 0, "magnetic_order": "none"}, "notes_on_the_results": {"notes": ["ε∞ is 8.71 and ε₀ is 10.8, and 1/ε∞ − 1/ε₀, as a mean over directions, is 0.0226. The longitudinal polar modes that screen most lie between 36 and 51 meV.", "Electrons, at Γ: the conductivity mass is 0.36, and α uses ⟨√m⟩² = 0.35. Summed over the polar modes, α is 0.24, and with a mean phonon of 44 meV the length √(ħ/2mω) is 15.7 Å. The polaron is bound by 10.4 meV, and its mass is 0.37.", "Holes, at Γ: the conductivity mass is 0.36, and α uses ⟨√m⟩² = 0.34. Summed over the polar modes, α is 0.23, and with a mean phonon of 44 meV the length √(ħ/2mω) is 16.0 Å. The polaron is bound by 10.3 meV, and its mass is 0.37. With the band's anisotropy, the coupling adds to the polaron's mass, to first order, as α = 0.26 would in a round band. By direction and band, the masses run from about 0.14 to 0.47 or more, so one mass stands for them only roughly.", "Each band within 0.12 eV of an edge is calculated out to 0.4 Å⁻¹ from it, and interpolated smoothly between the calculated directions. The conductivity mass is from the carriers' mean squared speed in those bands, by Boltzmann's weights. Their kT is set to two fifths of the phonons' energy, so that a parabolic band's current would be carried at that energy.", "For the coupling and the range of masses, a band is taken as a parabola in each direction, which understates α and the polaron's mass where it flattens further out. Where it doesn't reach the phonons' energy, the parabola is fitted where it comes nearest to that, and is rough. In the coupling, a split-off band counts by its Boltzmann factor at 300 K, or is left out if it's over 0.04 eV away and flat in some direction. A polaron's mass is the conductivity mass times the factor that Feynman's whole solution gives for the ellipsoid that best fits its band."]}, "run_times": {"this_property": ["r²SCAN DFPT Γ-point phonons, permittivity and Born charges with their ground state (8 atoms, 75 k-points, 144-point k-mesh for the field's response in a reduced basis): 3.8 min on 16 vCPUs (Intel Xeon).", "r²SCAN single point with band energies, 2 runs (8 atoms, 75 k-points): 9 s (bands at 49 k-points) and 9 s (bands at 8 k-points) on 4 vCPUs.", "Together these used 62 vCPU-minutes."]}}